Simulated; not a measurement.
{"material": "amorphous Si₆₁Ca₃₉ oxynitride with 45% N", "nominal_atomic_percent": {"Ca": 16.85, "N": 25.56, "O": 31.23, "Si": 26.36}, "how_its_cells_were_made": "The learned potential PET-MAD-S 1.6 cooled 6 melts of about 102 atoms (starting temperature 3400 to 4100 K) at 75 to 91 K/ps, with its pressure corrected to DFT's, to 45% of their starting temperature, and then to 300 K in a few ps. VASP, in r²SCAN+rVV10 without spin, then relaxed each glass's atoms and volume at 0 K. Springs kept the hot anions from pairing. So fast a quench leaves more disorder than a real glass has, and the composition may really crystallise or unmix.", "cells": 6, "density": {"method": "The volume that VASP's r²SCAN+rVV10 gave after the learned potential's quench.", "known_error": "It was 4% from the measured density (root mean square) in 45 oxide glasses and dense films.", "g_per_cm3": 2.89}, "thermal_conductivity": {"method": "Calculated by the harmonic theory of Allen and Feldman, in r²SCAN+rVV10 without spin, by our plane-wave PAW DFT code. That relaxed each cell's atoms again at its volume, to 0.003 eV/Å, and found its force constants by perturbation theory, at 500 eV and Γ. They were interpolated to 4×4×4 wavevectors, with the long-ranged forces of the Born charges. A mode's diffusivity sums its couplings to the others by the heat flux, and we gave that sum's delta function a Gaussian's standard deviation of 1.4 meV, which is four spacings of the lower half of the modes. The modes have Bose–Einstein statistics, and the structure is frozen at every temperature. Anharmonicity, the long free paths of sound waves, any electrons' heat and a film's interfaces are left out.", "known_error": "It usually reads low, and it failed its check on films. For about 55 bulk oxide glasses at room temperature, it gave a median 0.8 of the measured value, and 0.65 to 1.1 for eight in ten. About a quarter of those were measured as diffusivities, which we multiplied by our own heat capacities. For 19 oxide and nitride films the median was 0.8 too, but that range was 0.5 to 1.6, and it predicted the changes between one laboratory's films no better than assuming none. In–Zn and In–Ga–Zn oxides read 0.45 to 0.75, and no oxide of Hf or Zr could be checked. Other temperatures are nearly unchecked, and the cold values can be much lower still, as Si₃N₄'s was at 100 K.", "numerical_tests": "In tests on three to fourteen oxide cells each, other k-points, a higher cutoff or HSE06 moved the value at 300 K by under 2%. Twice the atoms moved Al₂O₃'s by 2%, and SiO₂'s by −1 ± 8%. VASP's force constants, with our own sum, agreed within 3% in two cells.", "at_300_k_w_per_m_k": 0.937, "its_standard_error_over_the_cells": 0.02, "by_cell_at_300_k_w_per_m_k": {"1": 0.927, "2": 0.872, "3": 0.969, "4": 0.994, "5": 0.925, "6": 0.932}, "thermal_diffusivity_at_300_k_mm2_per_s": 0.456, "by_temperature_w_per_m_k": {"100 K": 0.462, "150 K": 0.651, "200 K": 0.78, "250 K": 0.87, "300 K": 0.937, "400 K": 1.02, "500 K": 1.08, "600 K": 1.11}}, "minimum_thermal_conductivity": {"method": "Cahill and Pohl's formula, for comparison, with the speeds of sound from Voigt's averages of VASP's r²SCAN+rVV10 elastic constants. For those a learned potential proposed how the ions follow a strain.", "known_error": "For about 75 oxides and nitrides, the value at 300 K was a median 1.0 times the measured one, and 0.7 to 1.6 for eight in ten. Such cells' Young's moduli average about a fifth under the measured ones, so the speeds are probably a tenth low.", "longitudinal_and_transverse_speeds_km_per_s": [7.08, 3.92], "at_300_k_w_per_m_k": 1.2, "at_high_temperature_w_per_m_k": 1.5}, "thermodynamics": {"method": "Our harmonic sums over the same r²SCAN+rVV10 modes of our DFT code, at constant volume.", "known_error": "They weren't checked against measurements. They leave out anharmonicity, expansion, the glass transition and the configurational entropy.", "heat_capacity_j_per_g_k": {"100 K": 0.256, "150 K": 0.406, "200 K": 0.529, "250 K": 0.629, "300 K": 0.709, "400 K": 0.826, "500 K": 0.902, "600 K": 0.951}, "vibrational_entropy_at_300_k_j_per_k_and_mole_of_atoms": 15.2, "zero_point_energy_mev_per_atom": 91.5}, "vibrations": {"method": "Our sums over the same harmonic r²SCAN+rVV10 modes and Allen–Feldman diffusivities of our DFT code, with the cells pooled. A participation ratio is 1 where all atoms share a mode's energy equally.", "known_error": "They weren't checked against measurements. In four cells of various glasses, VASP's wavenumbers agreed within about 5 cm⁻¹ (root mean square). So small a cell describes the lowest band poorly, and overstates a localised mode's participation ratio.", "columns": ["per cent of the modes", "their mean diffusivity in mm²/s", "per cent of the conductivity at 300 K", "their mean participation ratio at Γ", "per cent of the infrared intensity at Γ, by the Born charges of every cell"], "by_wavenumber_per_cm": {"0 to 100": [4.8, 0.925, 14.9, 0.24, 0.9], "100 to 200": [14.4, 0.634, 29.7, 0.32, 3.3], "200 to 300": [15.3, 0.504, 23.3, 0.41, 5.7], "300 to 400": [12.9, 0.387, 13.5, 0.45, 5.9], "400 to 500": [11.9, 0.333, 9.2, 0.42, 8.7], "500 to 600": [7.6, 0.249, 3.8, 0.36, 5.5], "600 to 700": [5.8, 0.165, 1.5, 0.24, 4.7], "700 to 800": [5.9, 0.16, 1.2, 0.22, 10.9], "800 to 900": [6.9, 0.171, 1.2, 0.18, 20.1], "900 to 1000": [6.9, 0.192, 1.0, 0.17, 16.5], "1000 to 1100": [4.8, 0.214, 0.6, 0.11, 11.3], "1100 to 1200": [2.4, 0.147, 0.2, 0.06, 5.3], "1200 to 1300": [0.4, 0.089, 0.0, 0.02, 1.2]}}, "dielectric_response": {"method": "Perturbation theory in r²SCAN+rVV10 by our DFT code, on a shifted 2×2×2 mesh, with the ions' part from the harmonic modes at Γ. One soft mode can dominate that part in a cell, so these are medians over every cell.", "known_error": "These weren't themselves checked against measurements. In 356 oxide cells both constants were a median 2% above those of a method in VASP, whose static constant erred by about 25% against measured oxides. That one was 1.6 to 1.8 times too high for five of nine films with much La or Zr, and only 0.4 to 0.6 of the four highest measured constants, those of Nb₂O₅, SrTa₂O₆, LaLuO₃ and a bismuth borate.", "electronic_dielectric_constant": 3.29, "static_dielectric_constant": 10.2, "mean_born_charges_e": {"Ca": 2.39, "N": -2.29, "O": -1.97, "Si": 3.03}}, "run_times": ["r²SCAN+rVV10 relaxation, perturbation theory with a field and Allen–Feldman sums in our DFT code, 6 runs (101 to 102 atoms): 351 to 498 s each on 16 vCPUs (AMD EPYC)."]}